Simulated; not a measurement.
{"material": "SrHfO₃/Sr₀.₅Pb₀.₅SnO₃ on NdScO₃(001)", "family": "junctions of perovskite oxides", "design": {"substrate": "NdScO3", "face": "001", "first": "SrHfO3", "second": "Sr0.5Pb0.5SnO3"}, "junction": "SrHfO₃/Sr₀.₅Pb₀.₅SnO₃ on NdScO₃(001)", "structure": "perovskite", "substrate": "NdScO₃", "face": "(001)", "method": {"program": "dft", "version": "0.2.0 for most permittivities and relaxations of superlattices", "settings": "PAW at 520 eV. Each layer is relaxed in r²SCAN as a strained bulk crystal. Its band edges are those of a dielectric-dependent hybrid, which is PBE0 with its share of exact exchange set once to the inverse of the layer's electronic permittivity in r²SCAN. r²SCAN adds the shifts from a finer k-mesh and from spin–orbit coupling. The potentials at the atoms of an r²SCAN superlattice line up the two layers, whose middles are held while the interfaces relax, and the barriers are the mean of its two interfaces'."}, "check_against_measurements": {"summary": "The barrier for holes was compared with five measured junctions (Schafranek et al., 2011; Treske et al., 2015; Baniecki et al., 2017; Kim et al., 2019; Hoffmann et al., 2026), which are too few for a verdict. Two of the five are photoemission values that their authors think 0.3 and 0.4 eV too small, and two more junctions were left out since laboratories disagree. Its mean error was 0.58 eV in a value, more than the measured values' mean size of 0.34 eV, and 0.43 eV in a change between two junctions, which beats predicting no change (0.73 eV) only through one of the five. Two barriers calculated as 1.1 eV were measured as 0.16 and 0.30 eV, and one calculated as −0.54 eV as 0.15 eV. HSE06, which hadn't been chosen beforehand, did better on the same five, with 0.37 eV in a value and 0.16 eV in a change. The barrier for electrons did worse than predicting no change, with a mean error of 1.2 eV on six junctions, whose values were derived from valence offsets and gaps, or from tunnelling fits that their authors call underestimates (Kim et al., 2017 and 2019; Cho et al., 2021). Alloys and the gaps are unchecked.", "properties": {"barrier for holes": {"bar": "missed, with too few cases, an error in a change of 0.43 eV, against a bar of 0.35 and 0.73 for predicting no change, and an error in a value of 0.58 eV, against a bar of 0.17", "least_change_taken_as_resolved": "0.75 eV"}}, "failed": {"barrier for electrons": "an error in a change of 0.83 eV, against a bar of 0.13 and 0.27 for predicting no change"}}, "warnings": "An alloy is one small ordered cell, the interfaces are undoped, and the atoms don't vibrate. Whether a layer could be grown, or would relax its strain, separate or take another structure, is untested. Each bulk layer keeps a centre of inversion, so a ferroelectric is calculated unpolarised. The superlattice's free planes can polarise. In five junctions with a titanate, barring their moves in the plane changed the r²SCAN line-up by up to 0.05 eV. Relaxed in the DFT code's r²SCAN, eleven alloys' lattice constants lay from 0.1% below to 0.8% above the interpolated ones, so an alloy's strains can be out by that much. Two B cations in equal amounts are in rock-salt order, whose gap may be far from a random alloy's. The layers share an AO plane at one interface and a BO₂ plane at the other, and the barriers are the mean of the two. Those planes leave no charge even where the cations' valences differ, so any electron gas is left out.", "definitions": "The barrier for electrons is the second layer's conduction edge less the first's, and that for holes is the first's valence edge less the second's. Of the four methods, the last is the result, and the only one that the check against measurements speaks of. The substrate only sets the lattice in the plane. Strain is positive under tension, against a lattice that in an alloy is interpolated linearly between calculated ones.", "barriers_from_the_first_layer_into_the_second_eV": {"r²SCAN": {"electrons": -1.782, "holes": -0.559}, "HSE06": {"electrons": -1.983, "holes": -0.792}, "dielectric-dependent hybrid": {"electrons": -2.104, "holes": -0.956}, "that hybrid with spin–orbit coupling": {"electrons": -2.054, "holes": -0.921}}, "calculated_alignment": "straddling (type I)", "layers": [{"material": "SrHfO₃", "is_an_ordered_model_of_an_alloy": false, "strains_along_the_cell_vectors_in_the_plane_percent": [-1.68, -1.68], "principal_strains_in_the_plane_percent": [-1.68, -1.68], "strain_along_the_growth_percent": 1.14, "mean_bonds_A": {"Hf–O": 2.071}, "mean_B_O_B_angles_degrees": {"in the plane": 155.2, "across the plane": 160.5}, "electronic_permittivity_r2scan": 4.09, "share_of_exact_exchange": 0.244, "orbitals_of_the_edges_r2scan": {"valence": {"O 2p": 0.977, "Hf 5p": 0.01, "Hf 4f": 0.01}, "conduction": {"O 2p": 0.024, "Hf 5d": 0.975}}, "gap_eV": {"r²SCAN": 4.65, "HSE06": 5.734, "dielectric-dependent hybrid": 6.424, "that hybrid with spin–orbit coupling": 6.321}, "structure_before_relaxing_A": {"symbols": ["O", "O", "O", "O", "O", "O", "O", "O", "O", "O", "O", "O", "Hf", "Hf", "Hf", "Hf", "Sr", "Sr", "Sr", "Sr"], "cell": [[5.683, 0.0, 0.0], [0.0, 5.683, 0.0], [0.0, 0.0, 8.257427]], "positions": [[1.278675, 1.562825, -0.20644], [4.120175, 1.278675, 0.20644], [1.562825, 4.404325, -0.20644], [4.404325, 4.120175, 0.20644], [0.284145, 0.0, 2.064357], [2.557355, 2.8415, 2.064357], [1.278675, 1.562825, 4.335153], [4.120175, 1.278675, 3.922274], [1.562825, 4.404325, 4.335153], [4.404325, 4.120175, 3.922274], [-0.284145, 0.0, 6.19307], [3.125645, 2.8415, 6.19307], [0.0, 0.0, 0.0], [2.8415, 2.8415, 0.0], [0.0, 0.0, 4.128713], [2.8415, 2.8415, 4.128713], [2.8415, 0.0, 2.064357], [0.0, 2.8415, 2.064357], [2.8415, 0.0, 6.19307], [0.0, 2.8415, 6.19307]]}, "structure_after_relaxing_A": {"symbols": ["O", "O", "O", "O", "O", "O", "O", "O", "O", "O", "O", "O", "Hf", "Hf", "Hf", "Hf", "Sr", "Sr", "Sr", "Sr"], "cell": [[5.683, 0.0, 0.0], [0.0, 5.683, 0.0], [0.0, 0.0, 8.267178]], "positions": [[1.171986, 1.669732, 8.000847], [4.013486, 1.171768, 0.266331], [1.669514, 4.511232, 8.000847], [4.511014, 4.013268, 0.266331], [0.347432, 0.077389, 2.066794], [2.494068, 2.918889, 2.066794], [1.171986, 1.669732, 4.39992], [4.013486, 1.171768, 3.867258], [1.669514, 4.511232, 4.39992], [4.511014, 4.013268, 3.867258], [5.335568, -0.077389, 6.200383], [3.188932, 2.764111, 6.200383], [0.0, -0.0, -0.0], [2.8415, 2.8415, -0.0], [0.0, 0.0, 4.133589], [2.8415, 2.8415, 4.133589], [2.86239, -0.149302, 2.066794], [-0.02089, 2.692198, 2.066794], [2.82061, 0.149302, 6.200383], [0.02089, 2.990802, 6.200383]]}}, {"material": "Sr₀.₅Pb₀.₅SnO₃", "is_an_ordered_model_of_an_alloy": true, "strains_along_the_cell_vectors_in_the_plane_percent": [-1.01, -1.01], "principal_strains_in_the_plane_percent": [-1.01, -1.01], "strain_along_the_growth_percent": 0.98, "mean_bonds_A": {"Sn–O": 2.058}, "mean_B_O_B_angles_degrees": {"in the plane": 157.8, "across the plane": 160.8}, "electronic_permittivity_r2scan": 4.72, "share_of_exact_exchange": 0.212, "orbitals_of_the_edges_r2scan": {"valence": {"O 2s": 0.006, "O 2p": 0.736, "Sn 5p": 0.01, "Pb 6s": 0.244}, "conduction": {"O 2s": 0.149, "O 2p": 0.256, "Sn 5s": 0.533, "Sr 5s": 0.016, "Pb 6s": 0.042}}, "gap_eV": {"r²SCAN": 2.309, "HSE06": 2.96, "dielectric-dependent hybrid": 3.365, "that hybrid with spin–orbit coupling": 3.345}, "structure_before_relaxing_A": {"symbols": ["O", "O", "O", "O", "O", "O", "O", "O", "O", "O", "O", "O", "Sn", "Sn", "Sn", "Sn", "Sr", "Pb", "Sr", "Pb"], "cell": [[5.683, 0.0, 0.0], [0.0, 5.683, 0.0], [0.0, 0.0, 8.168616]], "positions": [[1.278675, 1.562825, -0.204215], [4.120175, 1.278675, 0.204215], [1.562825, 4.404325, -0.204215], [4.404325, 4.120175, 0.204215], [0.28415, 0.0, 2.042154], [2.55735, 2.8415, 2.042154], [1.278675, 1.562825, 4.288523], [4.120175, 1.278675, 3.880093], [1.562825, 4.404325, 4.288523], [4.404325, 4.120175, 3.880093], [-0.28415, 0.0, 6.126462], [3.12565, 2.8415, 6.126462], [0.0, 0.0, 0.0], [2.8415, 2.8415, 0.0], [0.0, 0.0, 4.084308], [2.8415, 2.8415, 4.084308], [2.8415, 0.0, 2.042154], [0.0, 2.8415, 2.042154], [2.8415, 0.0, 6.126462], [0.0, 2.8415, 6.126462]]}, "structure_after_relaxing_A": {"symbols": ["O", "O", "O", "O", "O", "O", "O", "O", "O", "O", "O", "O", "Sn", "Sn", "Sn", "Sn", "Sr", "Pb", "Sr", "Pb"], "cell": [[5.683, 0.0, 0.0], [0.0, 5.683, 0.0], [0.0, 0.0, 8.19832]], "positions": [[1.233062, 1.607576, 7.902158], [4.028214, 1.190723, 0.214645], [1.654786, 4.492277, 7.983675], [4.449938, 4.075424, 0.296162], [0.338861, 0.074648, 2.04958], [2.495838, 2.86623, 2.04958], [1.233062, 1.607576, 4.395323], [4.028214, 1.190723, 3.884515], [1.654786, 4.492277, 4.313805], [4.449938, 4.075424, 3.802998], [5.344139, -0.074648, 6.14874], [3.187162, 2.81677, 6.14874], [0.0, -0.0, -0.0], [2.8415, 2.8415, -0.0], [0.0, -0.0, 4.09916], [2.8415, 2.8415, 4.09916], [2.871354, -0.134872, 2.04958], [-0.008557, 2.735797, 2.04958], [2.811646, 0.134872, 6.14874], [0.008557, 2.947203, 6.14874]]}}], "superlattice": {"thicknesses_A": {"Sr₀.₅Pb₀.₅SnO₃": 22.5, "SrHfO₃": 26.9}, "atoms_held": [1, 3, 6, 8, 11, 14, 17, 20, 23, 26, 29, 31, 34, 36, 39, 42, 45, 48, 51, 53, 56, 59, 63, 66, 70, 73, 76, 79, 82, 85, 89, 92, 95, 98, 102, 105, 108, 111, 115, 118], "structure_before_relaxing_A": {"symbols": ["O", "O", "O", "O", "O", "O", "O", "O", "O", "O", "O", "O", "O", "O", "O", "O", "O", "O", "O", "O", "O", "O", "O", "O", "O", "O", "O", "O", "O", "O", "O", "O", "O", "Sn", "Sn", "Sn", "Sn", "Sn", "Sn", "Sn", "Sn", "Sn", "Sn", "Sn", "Sr", "Sr", "Sr", "Pb", "Pb", "Pb", "Sr", "Sr", "Pb", "Pb", "Pb", "O", "O", "O", "O", "O", "O", "O", "O", "O", "O", "O", "O", "O", "O", "O", "O", "O", "O", "O", "O", "O", "O", "O", "O", "O", "O", "O", "O", "O", "O", "O", "O", "O", "O", "O", "O", "O", "O", "O", "Hf", "Hf", "Hf", "Hf", "Hf", "Hf", "Hf", "Hf", "Hf", "Hf", "Hf", "Hf", "Hf", "Sr", "Sr", "Sr", "Sr", "Sr", "Sr", "Sr", "Sr", "Sr", "Sr", "Sr", "Sr", "Sr"], "cell": [[5.683, 0.0, 0.0], [0.0, 5.683, 0.0], [0.0, 0.0, 49.413708]], "positions": [[1.233062, 1.607576, 49.117546], [1.233062, 1.607576, 7.902158], [1.233062, 1.607576, 16.100478], [4.028214, 1.190723, 8.412965], [4.028214, 1.190723, 16.611285], [1.654786, 4.492277, 49.199063], [1.654786, 4.492277, 7.983675], [1.654786, 4.492277, 16.181995], [4.449938, 4.075424, 8.494482], [4.449938, 4.075424, 16.692802], [0.338861, 0.074648, 2.04958], [0.338861, 0.074648, 10.2479], [0.338861, 0.074648, 18.44622], [2.495838, 2.86623, 2.04958], [2.495838, 2.86623, 10.2479], [2.495838, 2.86623, 18.44622], [1.233062, 1.607576, 4.395323], [1.233062, 1.607576, 12.593643], [1.233062, 1.607576, 20.791963], [4.028214, 1.190723, 3.884515], [4.028214, 1.190723, 12.082835], [4.028214, 1.190723, 20.281155], [1.654786, 4.492277, 4.313805], [1.654786, 4.492277, 12.512125], [1.654786, 4.492277, 20.710445], [4.449938, 4.075424, 3.802998], [4.449938, 4.075424, 12.001318], [4.449938, 4.075424, 20.199638], [5.344139, 5.608352, 6.14874], [5.344139, 5.608352, 14.34706], [3.187162, 2.81677, 6.14874], [3.187162, 2.81677, 14.34706], [3.187162, 2.81677, 22.54538], [-0.0, 0.0, -0.0], [-0.0, 0.0, 8.19832], [-0.0, 0.0, 16.39664], [2.8415, 2.8415, 8.19832], [2.8415, 2.8415, 16.39664], [-0.0, 0.0, 4.09916], [-0.0, 0.0, 12.29748], [-0.0, 0.0, 20.4958], [2.8415, 2.8415, 4.09916], [2.8415, 2.8415, 12.29748], [2.8415, 2.8415, 20.4958], [2.871354, 5.548128, 2.04958], [2.871354, 5.548128, 10.2479], [2.871354, 5.548128, 18.44622], [5.674443, 2.735797, 2.04958], [5.674443, 2.735797, 10.2479], [5.674443, 2.735797, 18.44622], [2.811646, 0.134872, 6.14874], [2.811646, 0.134872, 14.34706], [0.008557, 2.947203, 6.14874], [0.008557, 2.947203, 14.34706], [0.008557, 2.947203, 22.54538], [1.171986, 1.669732, 24.345844], [1.171986, 1.669732, 32.613022], [1.171986, 1.669732, 40.8802], [4.013486, 1.171768, 24.878506], [4.013486, 1.171768, 33.145684], [4.013486, 1.171768, 41.412862], [4.013486, 1.171768, 0.266331], [1.669514, 4.511232, 24.345844], [1.669514, 4.511232, 32.613022], [1.669514, 4.511232, 40.8802], [4.511014, 4.013268, 24.878506], [4.511014, 4.013268, 33.145684], [4.511014, 4.013268, 41.412862], [4.511014, 4.013268, 0.266331], [0.347432, 0.077389, 26.678969], [0.347432, 0.077389, 34.946147], [0.347432, 0.077389, 43.213325], [2.494068, 2.918889, 26.678969], [2.494068, 2.918889, 34.946147], [2.494068, 2.918889, 43.213325], [1.171986, 1.669732, 29.012095], [1.171986, 1.669732, 37.279273], [1.171986, 1.669732, 45.546451], [4.013486, 1.171768, 28.479433], [4.013486, 1.171768, 36.746611], [4.013486, 1.171768, 45.013789], [1.669514, 4.511232, 29.012095], [1.669514, 4.511232, 37.279273], [1.669514, 4.511232, 45.546451], [4.511014, 4.013268, 28.479433], [4.511014, 4.013268, 36.746611], [4.511014, 4.013268, 45.013789], [5.335568, 5.605611, 22.54538], [5.335568, 5.605611, 30.812558], [5.335568, 5.605611, 39.079736], [5.335568, 5.605611, 47.346914], [3.188932, 2.764111, 30.812558], [3.188932, 2.764111, 39.079736], [3.188932, 2.764111, 47.346914], [-0.0, 0.0, 24.612175], [-0.0, 0.0, 32.879353], [-0.0, 0.0, 41.146531], [2.8415, 2.8415, 24.612175], [2.8415, 2.8415, 32.879353], [2.8415, 2.8415, 41.146531], [2.8415, 2.8415, 0.0], [-0.0, 0.0, 28.745764], [-0.0, 0.0, 37.012942], [-0.0, 0.0, 45.28012], [2.8415, 2.8415, 28.745764], [2.8415, 2.8415, 37.012942], [2.8415, 2.8415, 45.28012], [2.86239, 5.533698, 26.678969], [2.86239, 5.533698, 34.946147], [2.86239, 5.533698, 43.213325], [5.66211, 2.692198, 26.678969], [5.66211, 2.692198, 34.946147], [5.66211, 2.692198, 43.213325], [2.82061, 0.149302, 22.54538], [2.82061, 0.149302, 30.812558], [2.82061, 0.149302, 39.079736], [2.82061, 0.149302, 47.346914], [0.02089, 2.990802, 30.812558], [0.02089, 2.990802, 39.079736], [0.02089, 2.990802, 47.346914]]}, "structure_after_relaxing_A": {"symbols": ["O", "O", "O", "O", "O", "O", "O", "O", "O", "O", "O", "O", "O", "O", "O", "O", "O", "O", "O", "O", "O", "O", "O", "O", "O", "O", "O", "O", "O", "O", "O", "O", "O", "Sn", "Sn", "Sn", "Sn", "Sn", "Sn", "Sn", "Sn", "Sn", "Sn", "Sn", "Sr", "Sr", "Sr", "Pb", "Pb", "Pb", "Sr", "Sr", "Pb", "Pb", "Pb", "O", "O", "O", "O", "O", "O", "O", "O", "O", "O", "O", "O", "O", "O", "O", "O", "O", "O", "O", "O", "O", "O", "O", "O", "O", "O", "O", "O", "O", "O", "O", "O", "O", "O", "O", "O", "O", "O", "O", "Hf", "Hf", "Hf", "Hf", "Hf", "Hf", "Hf", "Hf", "Hf", "Hf", "Hf", "Hf", "Hf", "Sr", "Sr", "Sr", "Sr", "Sr", "Sr", "Sr", "Sr", "Sr", "Sr", "Sr", "Sr", "Sr"], "cell": [[5.683, 0.0, 0.0], [0.0, 5.683, 0.0], [0.0, 0.0, 49.413708]], "positions": [[1.218029, 1.597328, 49.102045], [1.233062, 1.607576, 7.902158], [1.232961, 1.60574, 16.099605], [4.028214, 1.190723, 8.412965], [4.029023, 1.189022, 16.610763], [1.615047, 4.461532, 49.15026], [1.654786, 4.492277, 7.983675], [1.654985, 4.49036, 16.178554], [4.449938, 4.075424, 8.494482], [4.450026, 4.073237, 16.691999], [0.347036, 0.057964, 2.048058], [0.338861, 0.074648, 10.2479], [0.3435, 0.06993, 18.444141], [2.524386, 2.874804, 2.059556], [2.495838, 2.86623, 10.2479], [2.492251, 2.863591, 18.444225], [1.229263, 1.613528, 4.392648], [1.233062, 1.607576, 12.593643], [1.233276, 1.602368, 20.79437], [4.031894, 1.191679, 3.877556], [4.028214, 1.190723, 12.082835], [4.030607, 1.188548, 20.265475], [1.662647, 4.501211, 4.320582], [1.654786, 4.492277, 12.512125], [1.654131, 4.486946, 20.714222], [4.458885, 4.071669, 3.798544], [4.449938, 4.075424, 12.001318], [4.444654, 4.075734, 20.193931], [5.34357, 5.610565, 6.14799], [5.344139, 5.608352, 14.34706], [3.188735, 2.815079, 6.148379], [3.187162, 2.81677, 14.34706], [3.157061, 2.795035, 22.540197], [-0.002544, -0.000928, -0.016872], [0.0, 0.0, 8.19832], [0.000573, -0.002299, 16.395815], [2.8415, 2.8415, 8.19832], [2.84104, 2.839634, 16.396016], [0.004866, 0.001159, 4.09697], [0.0, 0.0, 12.29748], [-0.00216, -0.010847, 20.491977], [2.840294, 2.844119, 4.100489], [2.8415, 2.8415, 12.29748], [2.845714, 2.837341, 20.493064], [2.876834, 5.550764, 2.056318], [2.871354, 5.548128, 10.2479], [2.87159, 5.544248, 18.441478], [5.671646, 2.746107, 2.048691], [5.674443, 2.735797, 10.2479], [5.67314, 2.73008, 18.442908], [2.813065, 0.137761, 6.151785], [2.811646, 0.134872, 14.34706], [0.009033, 2.947051, 6.148636], [0.008557, 2.947203, 14.34706], [0.021521, 2.876698, 22.542559], [1.166023, 1.687455, 24.388622], [1.171986, 1.669732, 32.613022], [1.171078, 1.669068, 40.879992], [4.022908, 1.187066, 24.862934], [4.013486, 1.171768, 33.145684], [4.011426, 1.169132, 41.41083], [4.035526, 1.174109, 0.204902], [1.713018, 4.558519, 24.407574], [1.669514, 4.511232, 32.613022], [1.66947, 4.510973, 40.882354], [4.498101, 4.036879, 24.925403], [4.511014, 4.013268, 33.145684], [4.511887, 4.011004, 41.412032], [4.468421, 4.057767, 0.229584], [0.340405, 0.089336, 26.679473], [0.347432, 0.077389, 34.946147], [0.340978, 0.078314, 43.215843], [2.499146, 2.905092, 26.681433], [2.494068, 2.918889, 34.946147], [2.496849, 2.913759, 43.211259], [1.174166, 1.669402, 29.016382], [1.171986, 1.669732, 37.279273], [1.164264, 1.674206, 45.540754], [4.016042, 1.173587, 28.487304], [4.013486, 1.171768, 36.746611], [4.006838, 1.164952, 45.025064], [1.671148, 4.511893, 29.007606], [1.669514, 4.511232, 37.279273], [1.6743, 4.51442, 45.529639], [4.512322, 4.0137, 28.482097], [4.511014, 4.013268, 36.746611], [4.512897, 4.007069, 45.016847], [5.3655, 5.667791, 22.538793], [5.336918, 5.604195, 30.813271], [5.335568, 5.605611, 39.079736], [5.341409, 5.594974, 47.3438], [3.188907, 2.766234, 30.813969], [3.188932, 2.764111, 39.079736], [3.173829, 2.781624, 47.344481], [0.004134, -0.017166, 24.615926], [0.0, 0.0, 32.879353], [-0.001026, -0.000569, 41.147154], [2.843648, 2.850823, 24.625835], [2.8415, 2.8415, 32.879353], [2.841778, 2.840358, 41.145278], [2.837985, 2.827797, -0.018087], [0.000613, -0.000136, 28.747183], [0.0, 0.0, 37.012942], [-0.000362, -0.003207, 45.28308], [2.843559, 2.842186, 28.749369], [2.8415, 2.8415, 37.012942], [2.83809, 2.837557, 45.275235], [2.865511, 5.541708, 26.675885], [2.86239, 5.533698, 34.946147], [2.860793, 5.532112, 43.215284], [5.664418, 2.684069, 26.687446], [5.66211, 2.692198, 34.946147], [5.662487, 2.691246, 43.214401], [2.821158, 0.127694, 22.524449], [2.820574, 0.149389, 30.812193], [2.82061, 0.149302, 39.079736], [2.815078, 0.128542, 47.352747], [0.021182, 2.990661, 30.814036], [0.02089, 2.990802, 39.079736], [0.014121, 2.982446, 47.35071]]}}, "run_times": ["r²SCAN relaxation of a strained layer in the DFT code, 4 runs (20 atoms): 33 to 54 s each on 16 vCPUs (AMD EPYC, Intel Xeon).", "r²SCAN bands and permittivity of a strained layer in the DFT code, 2 runs (20 atoms): 70 to 126 s each on 16 vCPUs (AMD EPYC, Intel Xeon).", "r²SCAN, HSE06, dielectric-dependent hybrid and spin–orbit levels of a strained layer in the DFT code, 2 runs (20 atoms): 237 to 265 s each on 16 vCPUs (Intel Xeon).", "r²SCAN relaxation of the superlattice (120 atoms): 352 s on 16 vCPUs (Intel Xeon)."]}